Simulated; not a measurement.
{"material": "amorphous SiO₂/largely crystalline HfO₂ with an oxide layer of Pb", "family": "dipole layers between amorphous silica and largely crystalline hafnia", "design": {"dopant": "Pb", "codopant": null, "share": 50}, "added_cations_1e14_per_cm2": {"Pb": 7.26}, "method": "Learned potentials made this structure. NEP89 quenched the two films, and PET-MAD relaxed them, and then, with every mass set to 25 u, melted the middle of the stack at 5000 K, held it at 3200 K for 4.5 ps, cooled it to 1400 K in 9 ps and then to 100 K, and relaxed it. r²SCAN at 500 eV (PAW, Γ point, dipole correction) then relaxed it for up to 12 steps, towards 0.12 eV/Å. Atoms tagged 0 stayed where the potentials put them, and those tagged 2 moved as one body. The undoped stacks' and crystalline oxides' values were calculated beforehand in the DFT code, with the same PAW files. A threshold shift is the vacuum step of a blank, which is the same stack with a layer of HfO₂, less this stack's.", "check_against_measurements": "This method missed its check: for six elements, differences between mean shifts were 0.32 V off, where 0.25 was allowed and predicting no change gives 0.44. That supports a large change's direction, and not its size. The other quantities are unchecked. No measured shift was compared for Pb.", "limits": "There is no silicon channel, gate metal or fixed charge, and the layer was put at the interface by hand. The potentials have no explicit long-range electrostatics. PET-MAD's energies favour large dipoles more than r²SCAN's do, so it probably exaggerates differences between layers. The slab's free faces can set its gap. The melt's height is fixed by an assumed volume for each oxide, which the added thickness mostly repeats.", "note": "This is one small glass. Its step scatters from glass to glass by 0.6 to 1.2 V, depending on the layer, so only the mean of many is a prediction. A state's shares are as the DFT code divides it among the atoms, and another division would give other shares.", "zero_of_the_shifts": "The blank only adds HfO₂ to HfO₂, which should shift nothing, yet its vacuum step lies 0.26 ± 0.05 V from that of the stack with no layer, for an unknown cause. So the zero of these shifts is unsure by about that much, and those from the blank were mostly more negative than the measured ones.", "threshold_shift_of_all_cells_V": {"mean": -0.876, "standard_error": 0.071, "cells": 128, "mean_from_the_stack_with_no_layer": -0.611}, "r2SCAN": {"vacuum_step_hafnia_less_silica_eV": -1.479, "slab_gap_eV": 3.246, "highest_filled_state_shares": {"Si": 0.0, "O": 0.68, "Hf": 0.07, "Pb": 0.26}, "lowest_empty_state_shares": {"Si": 0.02, "O": 0.43, "Hf": 0.02, "Pb": 0.53}, "threshold_shift_V": -0.065, "largest_force_left_eV_per_angstrom": 0.106, "dopants": {"Pb": {"effective_coordination_number": 3.83, "oxygen_bond_angstrom": 2.367, "share_of_its_oxygens_on_Si": 0.43, "share_of_its_oxygens_on_Hf": 0.57}}, "Si_O_Si_bridges": 43, "oxygens_on_one_Si": 10, "O_O_bonds": 0}, "structure_from_the_learned_potentials": {"cell_angstrom": [10.5, 10.5, 30.0], "elements": "Si O Si Si Si O O O O Si O O Si O O O O O Si O O Si O O Si Si O Si O Si O O O O Si O O Si O Si O O O Si Si O Si Si Si O Si O O O Si O O O O O O O O Si O O O O O Si O O Hf O Hf O O O O O O Hf O O O Hf Hf O Hf O O Hf Hf Hf O O Hf O Hf O O Hf Hf Hf O Hf O O O Hf O O Hf Hf Hf O O O O O O Hf O O Hf O O O O O O O O O O Hf O O Hf Hf O O O O O Pb O O O Pb Pb O O Pb Pb Pb Pb Pb O O", "tags": "0000100111000100000111001101100111011011100001101100001110011011110010002212121222122121222221112111211221222211221221211221112222211111121111111111111111111111", "positions_angstrom": [[8.664, 9.329, 6.447], [10.185, 8.838, 6.386], [7.684, 6.596, 6.3], [7.259, 2.282, 8.726], [7.956, 7.972, 11.893], [2.057, 10.131, 6.368], [5.978, 1.662, 7.933], [6.862, 3.302, 12.009], [5.595, 4.877, 13.664], [2.778, 2.377, 9.301], [9.453, 3.037, 5.454], [3.985, 9.291, 7.844], [4.941, 5.082, 6.474], [9.45, 8.386, 12.438], [10.035, 4.465, 7.703], [1.264, 8.725, 8.432], [8.048, 9.364, 7.967], [1.68, 3.224, 8.5], [7.469, 8.053, 8.767], [4.436, 9.683, 13.018], [3.294, 7.628, 9.698], [1.538, 7.144, 15.037], [6.226, 5.941, 5.957], [8.746, 0.332, 5.837], [5.245, 4.342, 9.377], [5.431, 4.106, 12.268], [8.416, 2.32, 7.611], [7.381, 1.762, 11.702], [4.202, 3.137, 9.411], [5.539, 1.998, 6.387], [4.389, 0.881, 6.116], [10.274, 5.915, 12.607], [0.884, 7.549, 10.836], [7.781, 1.644, 10.1], [3.386, 0.126, 7.158], [2.28, 2.229, 10.837], [0.369, 4.891, 10.091], [2.026, 5.938, 6.321], [6.032, 0.904, 11.875], [5.52, 9.868, 11.874], [6.78, 3.802, 9.11], [6.88, 1.986, 5.464], [7.811, 8.13, 5.699], [4.512, 8.522, 9.145], [0.859, 4.606, 8.617], [4.157, 3.113, 12.431], [2.548, 2.894, 12.303], [1.22, 8.806, 6.811], [0.605, 4.803, 13.506], [5.259, 4.996, 10.871], [9.922, 4.499, 6.074], [8.8, 5.603, 5.678], [1.813, 5.718, 7.922], [5.887, 7.891, 8.626], [0.268, 7.436, 12.306], [1.838, 4.334, 12.574], [5.075, 9.468, 10.368], [4.932, 5.23, 8.077], [3.539, 5.602, 5.855], [2.151, 9.823, 10.707], [0.649, 1.382, 20.615], [0.9, 5.006, 5.557], [1.177, 5.562, 14.838], [1.878, 8.474, 9.917], [8.068, 7.918, 10.251], [7.606, 6.493, 12.383], [4.967, 3.49, 6.163], [1.839, 7.519, 6.068], [1.353, 7.738, 13.49], [8.409, 1.913, 6.04], [7.998, 6.759, 7.915], [3.024, 1.074, 8.401], [6.174, 5.218, 23.021], [7.285, 3.468, 22.73], [4.707, 10.331, 20.413], [10.007, 10.466, 22.533], [9.971, 3.741, 13.888], [7.616, 1.719, 24.544], [5.899, 5.48, 16.543], [4.807, 1.716, 24.496], [10.006, 3.461, 22.528], [3.509, 10.466, 24.119], [0.417, 7.901, 15.942], [2.037, 10.465, 22.727], [7.287, 10.471, 22.731], [9.836, 10.405, 20.305], [0.922, 1.716, 23.01], [0.632, 7.08, 18.778], [0.924, 8.716, 23.012], [2.365, 8.717, 24.542], [2.364, 1.718, 24.535], [8.762, 3.466, 24.117], [0.924, 5.214, 23.011], [6.819, 1.906, 18.581], [1.916, 1.908, 13.406], [5.652, 8.525, 16.853], [6.174, 8.72, 23.019], [3.028, 7.386, 15.591], [9.883, 6.864, 20.448], [8.434, 5.659, 19.905], [4.758, 10.469, 22.536], [1.956, 5.116, 18.989], [9.782, 8.266, 17.509], [8.761, 10.468, 24.119], [7.618, 5.217, 24.546], [2.058, 8.806, 19.421], [10.059, 1.717, 24.489], [4.808, 5.217, 24.495], [2.036, 6.966, 22.728], [6.171, 1.719, 23.02], [8.406, 1.042, 19.601], [5.632, 3.652, 18.7], [3.51, 6.965, 24.12], [3.507, 3.466, 24.119], [6.92, 8.649, 18.553], [10.004, 6.965, 22.529], [4.808, 8.716, 24.492], [3.366, 5.43, 20.479], [2.365, 5.216, 24.541], [6.291, 1.578, 16.732], [5.548, 1.774, 20.68], [8.764, 6.966, 24.12], [7.618, 8.722, 24.546], [0.555, 3.9, 18.434], [4.578, 3.696, 20.441], [3.36, 7.471, 18.657], [4.756, 6.966, 22.536], [10.06, 5.214, 24.485], [4.756, 3.466, 22.537], [2.037, 3.468, 22.724], [10.06, 8.711, 24.488], [5.868, 6.846, 18.811], [0.689, 5.358, 20.834], [8.052, 3.476, 18.044], [3.11, 0.021, 19.2], [4.635, 6.98, 20.465], [2.908, 3.213, 19.469], [7.286, 6.97, 22.736], [7.252, 5.283, 18.274], [4.399, 6.899, 16.978], [3.434, 8.661, 20.903], [8.769, 8.533, 19.633], [5.854, 5.251, 20.947], [6.007, 8.69, 20.757], [0.378, 9.805, 18.561], [9.518, 3.44, 20.102], [0.629, 8.694, 20.923], [5.997, 10.406, 18.855], [8.301, 6.865, 17.507], [2.297, 10.066, 12.897], [6.577, 10.179, 15.556], [8.226, 9.508, 17.154], [6.865, 9.041, 12.337], [1.59, 1.783, 18.404], [8.753, 5.059, 10.536], [4.632, 3.609, 16.358], [7.564, 5.475, 14.386], [10.155, 1.601, 14.161], [3.26, 5.181, 17.419], [8.623, 1.373, 12.598]]}, "structure_after_r2SCAN": {"cell_angstrom": [10.5, 10.5, 30.0], "elements": "Si O Si Si Si O O O O Si O O Si O O O O O Si O O Si O O Si Si O Si O Si O O O O Si O O Si O Si O O O Si Si O Si Si Si O Si O O O Si O O O O O O O O Si O O O O O Si O O Hf O Hf O O O O O O Hf O O O Hf Hf O Hf O O Hf Hf Hf O O Hf O Hf O O Hf Hf Hf O Hf O O O Hf O O Hf Hf Hf O O O O O O Hf O O Hf O O O O O O O O O O Hf O O Hf Hf O O O O O Pb O O O Pb Pb O O Pb Pb Pb Pb Pb O O", "tags": "0000100111000100000111001101100111011011100001101100001110011011110010002212121222122121222221112111211221222211221221211221112222211111121111111111111111111111", "positions_angstrom": [[8.664, 9.329, 6.447], [10.185, 8.838, 6.386], [7.684, 6.596, 6.3], [7.259, 2.282, 8.726], [7.932, 7.976, 11.882], [2.057, 10.131, 6.368], [5.978, 1.662, 7.933], [6.846, 3.317, 11.988], [5.539, 4.829, 13.647], [2.773, 2.373, 9.296], [9.453, 3.037, 5.454], [3.985, 9.291, 7.844], [4.941, 5.082, 6.474], [9.444, 8.366, 12.391], [10.035, 4.465, 7.703], [1.264, 8.725, 8.432], [8.048, 9.364, 7.967], [1.68, 3.224, 8.5], [7.469, 8.053, 8.767], [4.476, 9.709, 13.03], [3.292, 7.626, 9.695], [1.521, 7.158, 14.804], [6.226, 5.941, 5.957], [8.746, 0.332, 5.837], [5.232, 4.335, 9.37], [5.395, 4.088, 12.235], [8.416, 2.32, 7.611], [7.362, 1.777, 11.689], [4.198, 3.125, 9.409], [5.539, 1.998, 6.387], [4.389, 0.881, 6.116], [10.218, 5.887, 12.506], [0.775, 7.476, 10.663], [7.8, 1.66, 10.099], [3.386, 0.126, 7.158], [2.258, 2.185, 10.817], [0.342, 4.833, 10.091], [2.026, 5.938, 6.321], [5.991, 0.941, 11.813], [5.514, 9.898, 11.843], [6.768, 3.798, 9.101], [6.88, 1.986, 5.464], [7.811, 8.13, 5.699], [4.512, 8.522, 9.145], [0.859, 4.606, 8.617], [4.133, 3.08, 12.398], [2.524, 2.864, 12.272], [1.22, 8.806, 6.811], [0.566, 4.784, 13.401], [5.229, 4.997, 10.857], [9.922, 4.499, 6.074], [8.8, 5.603, 5.678], [1.813, 5.718, 7.922], [5.887, 7.891, 8.626], [0.227, 7.394, 12.155], [1.825, 4.317, 12.502], [5.041, 9.485, 10.358], [4.932, 5.23, 8.077], [3.539, 5.602, 5.855], [2.088, 9.732, 10.81], [0.506, 1.418, 20.225], [0.9, 5.006, 5.557], [1.142, 5.576, 14.712], [1.857, 8.443, 9.911], [8.064, 7.9, 10.243], [7.524, 6.524, 12.387], [4.967, 3.49, 6.163], [1.839, 7.519, 6.068], [1.406, 7.671, 13.232], [8.409, 1.913, 6.04], [7.998, 6.759, 7.915], [3.024, 1.074, 8.401], [6.011, 5.243, 22.64], [7.122, 3.493, 22.349], [4.574, 10.373, 20.036], [9.844, 10.491, 22.152], [9.957, 3.711, 13.788], [7.453, 1.744, 24.163], [5.855, 5.505, 16.238], [4.644, 1.74, 24.115], [9.843, 3.486, 22.148], [3.346, 10.49, 23.738], [0.393, 7.965, 15.632], [1.874, 10.49, 22.346], [7.124, 10.495, 22.35], [9.717, 10.426, 19.923], [0.759, 1.74, 22.629], [0.568, 7.099, 18.417], [0.761, 8.74, 22.631], [2.202, 8.741, 24.161], [2.202, 1.743, 24.155], [8.599, 3.49, 23.736], [0.761, 5.239, 22.63], [6.696, 1.953, 18.209], [1.895, 1.894, 13.386], [5.606, 8.556, 16.474], [6.012, 8.744, 22.638], [3.014, 7.463, 15.288], [9.792, 6.886, 20.078], [8.343, 5.669, 19.585], [4.595, 10.493, 22.155], [1.841, 5.146, 18.582], [9.676, 8.283, 17.152], [8.598, 10.493, 23.738], [7.455, 5.242, 24.166], [1.954, 8.839, 19.058], [9.896, 1.741, 24.108], [4.645, 5.242, 24.114], [1.873, 6.99, 22.348], [6.008, 1.744, 22.639], [8.275, 1.043, 19.22], [5.527, 3.686, 18.35], [3.347, 6.99, 23.74], [3.344, 3.49, 23.738], [6.81, 8.721, 18.182], [9.842, 6.989, 22.148], [4.645, 8.74, 24.111], [3.245, 5.472, 20.073], [2.202, 5.24, 24.16], [6.168, 1.649, 16.361], [5.409, 1.799, 20.322], [8.601, 6.991, 23.739], [7.455, 8.747, 24.165], [0.451, 3.924, 18.014], [4.446, 3.731, 20.059], [3.317, 7.565, 18.293], [4.594, 6.991, 22.155], [9.897, 5.239, 24.105], [4.594, 3.491, 22.156], [1.874, 3.492, 22.343], [9.897, 8.736, 24.107], [5.796, 6.897, 18.459], [0.568, 5.358, 20.451], [7.948, 3.501, 17.684], [2.978, 0.066, 18.839], [4.513, 7.021, 20.086], [2.786, 3.241, 19.077], [7.123, 6.994, 22.355], [7.16, 5.304, 17.974], [4.372, 6.932, 16.656], [3.288, 8.696, 20.554], [8.66, 8.533, 19.246], [5.721, 5.288, 20.559], [5.866, 8.735, 20.388], [0.264, 9.827, 18.199], [9.451, 3.446, 19.703], [0.501, 8.718, 20.552], [5.854, 10.454, 18.469], [8.255, 6.832, 17.132], [2.314, 10.034, 12.981], [6.487, 10.244, 15.164], [8.144, 9.53, 16.793], [6.883, 9.104, 12.279], [1.507, 1.799, 17.986], [8.723, 5.104, 10.446], [4.542, 3.655, 15.89], [7.574, 5.392, 14.333], [10.116, 1.593, 14.156], [3.186, 5.243, 17.055], [8.555, 1.353, 12.631]]}, "run_times": ["melt and quench of 2 cells with the learned potential PET-MAD, 64 runs (160 atoms): 1,930 to 5,071 s each on 4 vCPUs (AMD EPYC, Intel Xeon).", "r²SCAN relaxation, 128 runs (160 atoms): 90 to 915 s each on 16 vCPUs (AMD EPYC, Intel Xeon).", "HSE06 single point, 4 runs (160 atoms): 415 to 471 s each on 16 vCPUs (AMD EPYC)."]}